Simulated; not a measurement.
{"formula": "NbV5Mo2", "space_group": "I4/mmm", "property": "magnetic moments under pressure", "method": {"name": "r²SCAN, from cells of slightly less and more volume with the shape and atoms relaxed, at 0 K", "program": "dft", "known_error": "In our tests of r²SCAN on three strongly magnetic metals, the net moment's fall with pressure was within 12% of the measured one in two of them, but three times too small in YFe₂, and in 29 crystals whose d ln m/d ln V was 1 or more, another meta-GGA found no magnetic order in half, and typically differed by a factor of two in the rest."}, "notes": ["The remaining notes are on the crystal's structure and ground state.", "r²SCAN can give a metal moments that are too large, or that the real one lacks, and can choose the wrong order."], "structure": {"cell": {"a": 6.143, "c": 6.138}, "sites": [["Nb", "2a", 0, 0, 0], ["V", "2b", 0, 0, 0.5], ["V", "8f", 0.25, 0.25, 0.25], ["Mo", "4c", 0, 0.5, 0]], "relaxed_in": "r²SCAN", "starting_structure": "a calculated one from the Alexandria database"}, "values": {"log_moment_slope_with_log_volume": 7.08, "hydrostatic_bulk_modulus_GPa": 184}, "ground_state": {"method": "r²SCAN", "program": "dft", "energy_above_hull_meV_per_atom": 63, "magnetic_order": "ferromagnetic"}, "notes_on_the_results": {"notes": ["With 2% less and more volume (steps of 0.02 in ln V), and the shape and atoms relaxed, in the same magnetic order, the pressure changes by +3.81 and −3.55 GPa, which is a bulk modulus of 184 GPa. Each 1% of volume changes a by 0.33% and c by 0.35%.", "The integral of the spin density's size, which is 0.32 μB per atom, changes by −15.42% when squeezed and by +12.90% when stretched, so d ln m/d ln V is 7.08. The net moment changes by −0.288 and +0.217 μB per formula unit."]}, "run_times": {"this_property": ["r²SCAN relaxation in a fixed cell, 5 runs (8 atoms, 768 k-points, spin-polarised, 1 step): 11 to 20 s each on 16 vCPUs (Intel Xeon), summing to 77 s."]}}